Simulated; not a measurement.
{"material": "A free film of tetragonal (P4₂/nmc) HfO2 with (100) faces, 8 layers of cations thick, at its crystal's own lattice, with 1 × (O replaced by 2 Cl) on each face of the cell", "series": ["A free film of tetragonal (P4₂/nmc) HfO2 with (100) faces, 8 layers of cations thick, at its crystal's own lattice, with both faces ended alike. What changes is the ending.", "A free film of HfO2 with faces that come from the fluorite cube's {110}, 8 layers of cations thick, at its crystal's own lattice, with 1 × (O replaced by 2 Cl) on each face of the cell. What changes is the phase and its face.", "A free film of a compound in the phase tetragonal (P4₂/nmc) with (100) faces, 8 layers of cations thick, at its crystal's own lattice, with 1 × (O replaced by 2 Cl) on each face of the cell. What changes is the compound."], "method": "Plane-wave PAW DFT in VASP 6.6.1, with static nuclei and a 600 eV cutoff, on a neutral periodic film of Hf16O30Cl4 with 14 Å of vacuum and a dipole correction. It was cut from the crystal's r²SCAN+rVV10 structure (indexed on a cell of 3.565, 3.565 and 5.157 Å at 90.0°, 90.0° and 90.0°), with a face of 5.157 × 7.131 Å at 90.0°. Energies are on a 2×1 k-mesh that is shifted off Γ. Levels are on a 2×2 one with Γ, which can miss a band's edge, and so are HSE06's energies, as differences from r²SCAN+rVV10's. One-shot HSE06 is HSE06's energy and levels on r²SCAN+rVV10's orbitals, without self-consistency. There is no vibrational energy, substrate or electrode. The learned potential PET-MAD, with an electrostatic term of ours, relaxed 429 arrangements of a face on 1 cut of the crystal, with the inside held, and then 34 whole films. It also relaxed 2 starts made from the forms that like films take at another thickness or strain, in a smaller cell or in a like compound. With steps from PET-MAD, r²SCAN+rVV10 relaxed 2 structures, and this is the lowest that keeps the phase. The others ended -0.43 eV from it. No larger cell was searched, and no other phase unless this film or a like one fell into it. Every atom was free, with no symmetry. The other functionals' values are single points on that structure and on its crystal's. By our own marks, a film keeps its phase if at most a twentieth of its middle layers' bonds break, as few are new, and as vectors they lie within 0.3 Å of the crystal's on average, and keep 40% of the differences between their lengths. A bond that moves by over 1.2 Å counts as broken.", "known_errors": ["We have no measured energy for this sort of ending.", "The crystals' ionisation energies in HSE06, one-shot or self-consistent, against 9 from photoemission on oxides and GaN: 7% off on average (our mark is 10%), and 3 are too large in size; the changes between them are 71% off (mark 50%), and 24 of 27 go the right way. This missed our marks.", "A search with twice the effort, from another seed, found a lower form, by over 0.02 J/m², in 3 of 34 films with an ending or moved ions that keep their phase. The largest gain was 0.09 J/m², or 8% of their mean surface energy.", "The records give the forms so found, but a film with no such start may have missed as much.", "In PBEsol, Quantum ESPRESSO's energies for each area differ from VASP's by 1.1% on average, in 82 of our bare films.", "On average over the 348 of our bare HfO2 films that had both, one-shot HSE06 differs from self-consistent HSE06 by 0.3% in the energy for each area, +0.05 eV (+0.6%) in the ionisation energy and +0.13 eV (+2.5%) in the gap.", "Another code, our DFT code, with its own PAW files, puts the polar, antipolar and tetragonal crystals' r²SCAN+rVV10 energies over the monoclinic's within 2.1 meV per cation of VASP's, and within 3.5%."], "doubts": ["Some of these results are doubtful; see the notes after them."], "thickness_at_the_crystal's_density_nm": 1.43, "r²SCAN+rVV10_phase": "Of the 96 bonds that its middle has as cut, it has broken 2, and it has made 0 new. As vectors they lie 0.23 Å from the crystal's, and have 82% of the differences between their lengths. The coordination there is 6.9. So it keeps its phase. It is only metastable, as another film that was found lies 0.43 eV a cell (27 meV per cation) lower in r²SCAN+rVV10, at the same lattice. Of the 96 bonds that that one's middle has as cut, it has broken 10, and it has made 0 new. As vectors they lie 0.64 Å from the crystal's, and have -0% of the differences between their lengths. The coordination there is 6.2. So it has left its phase, as it was cut. Of the compound's crystals that we calculated, each turned and strained to fit, the nearest to its middle is monoclinic (P2₁/c), with the atoms a root-mean-square 0.27 Å off, and the next is tetragonal (P4₂/nmc), at 0.35 Å. That is no close fit.", "energies": {"about": "The film's energy over that of its crystal and the gases, for the area of its two faces, so it's their mean. The cell takes up 4 HCl and gives off 2 H2O, as free molecules at 0 K.", "surface_energy_J_per_m2": {"r²SCAN+rVV10": 0.734, "r²SCAN": 0.565, "PBEsol": 0.513, "LDA": 0.651, "one-shot HSE06": 0.455, "spread_as_percent_of_the_main_value": 38}, "the_compound's_usual_phase": "monoclinic (P2₁/c)", "the_film's_energy_over_that_phase's_crystal_and_the_gases_meV_per_cation": {"r²SCAN+rVV10": 338.4, "r²SCAN": 309.5, "PBEsol": 282.0, "LDA": 301.4, "one-shot HSE06": 285.9}, "its_own_crystal's_part_of_that_meV_per_cation": {"r²SCAN+rVV10": 127.8, "r²SCAN": 147.5, "PBEsol": 134.8, "LDA": 114.6, "one-shot HSE06": 155.5}, "coverage": "2.72 × (O replaced by 2 Cl) per nm²", "energy_of_the_change_from_the_bare_film_eV": {"for": "each (O replaced by 2 Cl)", "r²SCAN+rVV10": -2.083, "r²SCAN": -1.792, "PBEsol": -1.645, "LDA": -1.93, "one-shot HSE06": -1.656, "methods_agree_on_the_sign": "yes"}}, "r²SCAN+rVV10_stress": {"about": "The film's stress beyond its crystal's, as the mean of its two faces. It's positive where a face would shrink, and x is along the cell's first axis.", "surface_stress_N_per_m": {"xx": 0.28, "yy": 2.51, "xy": 0.36}}, "levels_eV": {"the_top's_vacuum_over_the_bottom's": {"r²SCAN+rVV10": 0.0, "r²SCAN": 0.0, "PBEsol": 0.0, "LDA": 0.0}, "about_the_edges": "Against the vacuum beside each face. The film's own edges are its last filled and first empty levels, wherever in the film they lie. The crystal's edges are those of the bulk, placed by the mean potential at the middle layers' cations, so they leave out surface states and confinement.", "the_film's_own_edges": {"r²SCAN+rVV10": {"top": {"ionisation_energy": 8.28, "electron_affinity": 4.19}, "bottom": {"ionisation_energy": 8.28, "electron_affinity": 4.19}, "gap": 4.09}, "one-shot HSE06": {"top": {"ionisation_energy": 8.94, "electron_affinity": 3.72}, "bottom": {"ionisation_energy": 8.94, "electron_affinity": 3.72}, "gap": 5.22}}, "the_crystal's_edges": {"r²SCAN+rVV10": {"top": {"ionisation_energy": 9.17, "electron_affinity": 4.0}, "bottom": {"ionisation_energy": 9.17, "electron_affinity": 3.99}, "gap": 5.17}, "one-shot HSE06": {"top": {"ionisation_energy": 9.88, "electron_affinity": 3.54}, "bottom": {"ionisation_energy": 9.87, "electron_affinity": 3.53}, "gap": 6.34}}}, "r²SCAN+rVV10_structure": {"about": "Coordinations are Hoppe's effective ones, with their weighted bond lengths. An anion's charge is Bader's, with its hydrogens'. A face's anions are those down to 1.2 Å under its outer layer of cations.", "space_group_within_0.05_A": "P-1", "its_cut_leaves_two_like_faces": true, "the_crystal": {"coordination": 6.8, "bond_A": 2.143, "bader_charge_e": 2.67, "anions": ["8 O on 4 cations at 2.21 Å, -1.34 e"]}, "layers_of_cations_from_the_top": {"coordination": [5.8, 6.5, 6.9, 6.8, 6.8, 6.9, 6.6, 5.8], "bond_A": [2.161, 2.133, 2.157, 2.149, 2.149, 2.157, 2.134, 2.161], "bader_charge_e": [2.59, 2.66, 2.67, 2.68, 2.68, 2.67, 2.66, 2.59]}, "spacings_between_them_A": [1.578, 1.886, 1.787, 1.775, 1.786, 1.887, 1.577], "their_changes_from_the_crystal's_percent": [-11.5, 5.8, 0.2, -0.4, 0.2, 5.9, -11.5], "each_face's_anions_and_any_foreign_ones_inside": {"top": ["2 Cl on 1 cation at 2.42 Å, -0.66 e", "3 O on 3 cations at 2.07 Å, -1.29 e"], "bottom": ["2 Cl on 1 cation at 2.42 Å, -0.66 e", "3 O on 3 cations at 2.07 Å, -1.29 e"]}, "cell_A": [[5.157, 0.0, 0.0], [0.0, 7.131, 0.0], [0.0, 0.0, 31.2]], "fractional_positions": {"Cl": "0.1133 0.2542 0.7750; 0.7135 0.5790 0.7322; 0.7825 0.6729 0.2680; 0.3792 0.9953 0.2250", "O": "0.2953 0.9831 0.7038; 0.8169 0.9983 0.6986; 0.2173 0.4960 0.6903; 0.7908 0.2828 0.6490; 0.7995 0.7260 0.6437; 0.2994 0.2211 0.6416; 0.3035 0.7696 0.6384; 0.2036 0.4928 0.5909; 0.6938 0.0057 0.5900; 0.7048 0.4967 0.5832; 0.1762 0.0047 0.5761; 0.2919 0.7365 0.5314; 0.7933 0.2395 0.5292; 0.7850 0.7605 0.5285; 0.2899 0.2606 0.5257; 0.2067 0.9894 0.4743; 0.7112 0.4895 0.4715; 0.7032 0.0103 0.4707; 0.2043 0.5135 0.4686; 0.3201 0.2453 0.4238; 0.7916 0.7532 0.4168; 0.8025 0.2443 0.4100; 0.2927 0.7572 0.4090; 0.1925 0.4803 0.3616; 0.1967 0.0289 0.3583; 0.6965 0.5237 0.3563; 0.7053 0.9676 0.3510; 0.2791 0.7540 0.3097; 0.6792 0.2518 0.3013; 0.2007 0.2670 0.2962", "Hf": "0.0697 0.2234 0.7002; 0.0546 0.7580 0.6933; 0.5517 0.9978 0.6520; 0.4875 0.4945 0.6403; 0.9839 0.2481 0.5872; 0.0044 0.7510 0.5842; 0.4919 0.0040 0.5299; 0.5035 0.4955 0.5270; 0.9928 0.7546 0.4730; 0.0045 0.2460 0.4701; 0.4918 0.4990 0.4158; 0.5123 0.0019 0.4128; 0.0086 0.7555 0.3596; 0.9441 0.2521 0.3480; 0.4414 0.4920 0.3067; 0.4262 0.0266 0.2998"}}, "notes_on_the_results": {"doubts": ["No barrier towards the lower film was calculated, so this one may only rest on a shoulder on the way there.", "The bare film leaves this phase, so the energy of the change from it includes that, and is only rough. "]}, "run_times": ["a crystal's r²SCAN+rVV10 relaxation in VASP, with steps from PET-MAD, 6 runs (12 atoms): 264 to 519 s each on 8 vCPUs (AMD EPYC).", "a search of the faces with the learned potential PET-MAD, 5 runs (48 to 50 atoms): 208 to 568 s each on 16 vCPUs (AMD EPYC, Intel Xeon).", "a film's r²SCAN+rVV10 relaxation in VASP, with steps from PET-MAD, 9 runs (48 to 50 atoms): 690 to 2,227 s each on 16 vCPUs (AMD EPYC, Intel Xeon).", "relaxations with the learned potential PET-MAD, 4 runs (48 to 50 atoms): 72 to 108 s each on 8 vCPUs (AMD EPYC).", "a film's single points in VASP, in r²SCAN+rVV10, r²SCAN, PBEsol and the LDA, with Bader's charges by critic2, 2 runs (48 to 50 atoms): 603 to 652 s each on 16 vCPUs (AMD EPYC).", "a film's one-shot HSE06 single point in VASP, after one in r²SCAN+rVV10, 2 runs (48 to 50 atoms): 631 to 687 s each on 16 vCPUs (AMD EPYC, Intel Xeon).", "a crystal's single points in VASP, in r²SCAN+rVV10, r²SCAN, PBEsol and the LDA, with Bader's charges by critic2, 2 runs (12 atoms): 150 to 288 s each on 8 vCPUs (AMD EPYC).", "a crystal's one-shot HSE06 single point in VASP, after one in r²SCAN+rVV10, 3 runs (12 atoms): 135 to 212 s each on 8 vCPUs (AMD EPYC).", "a crystal's r²SCAN+rVV10 relaxation in VASP, with steps from PET-MAD, 3 runs (12 to 24 atoms): 415 to 482 s each on 16 vCPUs (AMD EPYC).", "a crystal's single points in VASP, in r²SCAN+rVV10, r²SCAN, PBEsol and the LDA, with Bader's charges by critic2 (12 atoms): 176 s on 16 vCPUs (AMD EPYC).", "a film's HSE06 single point in VASP, after one in r²SCAN+rVV10 (48 atoms): 2,950 s on 32 vCPUs (AMD EPYC).", "a crystal's HSE06 single point in VASP, after one in r²SCAN+rVV10 (12 atoms): 969 s on 32 vCPUs (AMD EPYC).", "a molecule's r²SCAN+rVV10 relaxation in VASP, and its single points in the other functionals, 2 runs (2 to 3 atoms): 239 to 457 s each on 16 vCPUs (AMD EPYC)."]}